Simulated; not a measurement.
{"formula": "Ba5O(PO4)3", "space_group": "P6_3/m", "property": "Bader charges", "method": {"name": "r²SCAN, with Bader's analysis of the density", "program": "our DFT code", "known_error": "In our tests on over 100 crystals, our DFT code's and VASP's mean charges of an element differed by 0.01 e in the median, and by about 0.3 e at most, in perchlorates, where our DFT code's match a calculation with all the electrons."}, "notes": ["Sites are numbered by element in the order of the structure's list, and are given only where an element's atoms differ by 0.05 e or more.", "A Bader charge is not an oxidation state: in a salt it's usually smaller, and in an alloy it also counts how the atoms share the space.", "Our own script averages the atoms' charges, and gives any maximum of the density on a bond between two like atoms of a non-metal or metalloid to those atoms.", "The remaining notes are on the crystal's structure and ground state.", "Where the moments lie on non-metals, the gap in r²SCAN can be far narrower than a hybrid functional's.", "r²SCAN can choose the wrong magnetic order, or give one to a crystal that really has none."], "values": {"mean_charges_e": {"Ba": 1.66, "P": 3.85, "O": -1.53}, "charges_of_unlike_sites_e": {"O1": -0.82, "O2": -1.59, "O3": -1.58, "O4": -1.59}, "mean_basin_volumes_Å3": {"Ba": 24.5, "P": 2.9, "O": 17.0}}, "structure": {"cell": {"a": 10.25, "c": 7.747}, "sites": [["Ba", "4f", "1/3", "2/3", 0.0007], ["Ba", "6h", 0.02, 0.2662, 0.25], ["P", "6h", 0.4032, 0.367, 0.25], ["O", "2a", 0, 0, 0.25], ["O", "6h", 0.1356, 0.6564, 0.25], ["O", "6h", 0.5445, 0.1223, 0.25], ["O", "12i", 0.0832, 0.349, 0.5877]], "relaxed_in": "r²SCAN", "starting_structure": "a calculated one from the Alexandria database"}, "ground_state": {"method": "r²SCAN", "program": "our DFT code", "energy_above_hull_meV_per_atom": 47, "magnetic_order": "antiferromagnetic"}, "notes_on_the_results": {"notes": ["The remaining notes are on the crystal's structure and ground state.", "In rougher runs, whose k-points may differ, another magnetic order lies only 2.7 meV per magnetic atom above the one that is given, and has a gap in r²SCAN that is about 0.3 eV narrower."]}, "run_times": {"this_property": ["Our DFT code, r²SCAN single point with Bader charges (42 atoms, 80 k-points, spin-polarised): 82 s on 16 vCPUs (AMD EPYC)."]}}